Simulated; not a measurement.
{"formula": "SmCuW2O8", "space_group": "P-1", "property": "large polarons", "method": {"name": "r²SCAN, by Fröhlich's model and Feynman's solution of it, from the band masses, the Born charges and the vibrations at Γ", "program": "our DFT code", "known_error": "In our tests on six simple semiconductors and halides, the electrons' coupling lay within 20% of the value that follows from measurements in five (listed by Devreese, arXiv:cond-mat/0004497) and was half of it in CuCl (whose measured phonon we took from memory), and holes, edges of d or f bands and compounds of Pb, Bi or Po weren't tested; none of those tests used our PAW files with 4f in the core."}, "notes": ["Spin–orbit coupling is left out. Where an edge is made of the levels of W, other than s levels, it can change that carrier's mass severalfold, and the other values change with the mass.", "With 4f held in the core, the band edges are those of the other electrons, and the real crystal may have a 4f level between them.", "Masses are in electron masses, at the polar phonons' energy from each band edge, and α is the Fröhlich coupling. The model leaves out short-range forces, which can trap a carrier whatever its α.", "Here k is in the reciprocal vectors of the cell that is given.", "The remaining notes are on the crystal's structure and ground state.", "Sm is calculated as trivalent, with its 4f electrons held in the core, so their moment and levels are left out. Its PAW file is pslibrary's, regenerated with an added f projector that was set by agreement with VASP.", "r²SCAN binds monovalent Cu in oxides too weakly against divalent Cu and the metal, by about 0.1 eV for each Cu atom in our test against measurement. So it makes Cu₂O unstable against CuO and Cu, though the real one is stable. Sm's empty 4f level may really lie below the conduction band, and narrow the gap.", "r²SCAN puts Cu's and Ag's filled d levels too high, so such a compound's gap is typically 0.8 to 1.5 eV too narrow, and can close.", "The ground state's values with spin–orbit coupling are our DFT code's without it, plus the changes that VASP finds in r²SCAN, since our DFT code can't add it with our PAW files that hold 4f electrons in the core."], "caution": "Some of these results are doubtful; see the notes after them.", "structure": {"cell": {"a": 7.164, "b": 7.343, "c": 7.465, "alpha": 115.18, "beta": 115.29, "gamma": 91.39}, "sites": [["Sm", "2i", 0.1775, 0.2827, 0.4528], ["Cu", "2i", 0.2258, 0.6869, -0.0324], ["W", "2i", 0.2714, 0.3006, 0.0327], ["W", "2i", 0.3526, 0.8965, 0.6998], ["O", "2i", 0.0565, 0.3118, 0.1004], ["O", "2i", 0.1446, 0.9909, 0.8019], ["O", "2i", 0.1771, 0.6393, 0.5521], ["O", "2i", 0.1918, 0.3638, 0.8074], ["O", "2i", 0.2851, 0.9864, 0.5033], ["O", "2i", 0.39, 0.1722, 0.263], ["O", "2i", 0.4672, 0.5352, 0.2639], ["O", "2i", 0.4832, 0.8269, 0.0138]], "relaxed_in": "r²SCAN", "starting_structure": "a measured one from the Crystallography Open Database"}, "values": {"electron_frohlich_coupling": 4.48, "electron_polaron_binding_meV": 249, "electron_polaron_mass_m_e": null, "hole_frohlich_coupling": 5.28, "hole_polaron_binding_meV": 301, "hole_polaron_mass_m_e": null, "mean_longitudinal_polar_phonon_meV": 52}, "ground_state": {"method": "r²SCAN", "program": "our DFT code", "energy_above_hull_meV_per_atom": 20, "magnetic_order_without_4f_moments": "none"}, "notes_on_the_results": {"notes": ["ε∞ is 5.02 and ε₀ is 14.2, and 1/ε∞ − 1/ε₀, as a mean over directions, is 0.130. The longitudinal polar modes that screen most lie between 19 and 110 meV. One mean stands for them only roughly.", "Electrons, at a point near k = (0.17, −0.28, 0.31): the conductivity mass is 4.2, and α uses ⟨√m⟩² = 4.1. Summed over the polar modes, α is 4.48, and with a mean phonon of 52 meV the length √(ħ/2mω) is 4.2 Å. The polaron is bound by 249 meV, and its mass is 16. With the band's anisotropy, the coupling adds to the polaron's mass, to first order, as α = 5.25 would in a round band. By direction and band, the masses run from about 2.1 to 16 or more, so one mass stands for them only roughly. So heavy a carrier, with so short a length, may really be a small polaron, which this model doesn't describe. The band is no ellipsoid, and by a rough estimate its warping could change the polaron's mass by over a fifth. So the polaron's mass counts as no value.", "Holes, at the zone-boundary point k = (0, 0.5, 0): the conductivity mass is 4.6, and α uses ⟨√m⟩² = 5.4. Summed over the polar modes, α is 5.28, and with a mean phonon of 53 meV the length √(ħ/2mω) is 3.7 Å. The polaron is bound by 301 meV, and its mass is 36. With the band's anisotropy, the coupling adds to the polaron's mass, to first order, as α = 7.07 would in a round band. By direction and band, the masses run from about 2.0 to 58 or more, so one mass stands for them only roughly. The polaron's mass counts as no value, since at so strong a coupling it rises steeply with any error in α, and the carrier may trap itself. Many carriers would lie further from the edge than the band was followed, so the conductivity mass and the polaron's mass are rough.", "Each band within 0.12 eV of an edge is calculated out to 0.4 Å⁻¹ from it, and interpolated smoothly between the calculated directions. The conductivity mass is from the carriers' mean squared speed in those bands, by Boltzmann's weights. Their kT is set to two fifths of the phonons' energy, so that a parabolic band's current would be carried at that energy.", "For the coupling and the range of masses, a band is taken as a parabola in each direction, which understates α and the polaron's mass where it flattens further out. Where it doesn't reach the phonons' energy, the parabola is fitted where it comes nearest to that, and is rough. In the coupling, a split-off band counts by its Boltzmann factor at 300 K, or is left out if it's over 0.04 eV away and flat in some direction. A polaron's mass is the conductivity mass times the factor that Feynman's whole solution gives for the ellipsoid that best fits its band.", "With so narrow a calculated gap, ε∞ and a light band's mass can be far off, and the polarons' values with them."]}, "run_times": {"this_property": ["Our DFT code, r²SCAN DFPT Γ-point phonons, permittivity and Born charges with their ground state (24 atoms, 80 k-points, 96-point k-mesh for the field's response in a reduced basis): 47 min on 16 vCPUs (AMD EPYC).", "Our DFT code, r²SCAN single point with band energies, 2 runs (24 atoms, 36 k-points): 12 s (bands at 189 k-points) and 36 s (bands at 393 k-points) on 16 vCPUs.", "Our DFT code, r²SCAN single point with band energies (24 atoms, 36 k-points, bands at 1 k-point): 39 s on 4 vCPUs (Intel Xeon).", "Together these used 13 vCPU-hours."]}}